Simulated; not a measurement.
{"formula": "Ag2CuAl", "space_group": "P4mm", "property": "plasma frequency and Fermi velocity", "method": {"name": "r²SCAN", "program": "The DFT code and BoltzTraP2 26.3.1", "known_error": "In our tests on 28 metals, its plasma frequencies missed the measured ones by 13% in the median and were mostly too high, most of all in the magnets Fe and FeSn, at 1.7 and 2.6 times the measured."}, "notes": ["BoltzTraP2 interpolated the bands from 312 irreducible k-points. The sums over the Fermi surface are at 300 K, without spin–orbit coupling. The plasma frequency is Drude's, unscreened. All electrons are taken to have one mean free path λ, which isn't calculated. Correlations that make electrons heavier are left out."], "values": {"plasma_frequency_eV": 7.56, "rms_fermi_velocity_1e5_m_per_s": 11.8, "resistivity_times_mean_free_path_1e-16_ohm_m2": 10.4, "lowest_plasma_frequency_eV": 7.07, "highest_plasma_frequency_eV": 7.8, "resistivity_times_mean_free_path_along_best_axis_1e-16_ohm_m2": 9.85, "resistivity_times_mean_free_path_along_worst_axis_1e-16_ohm_m2": 11.9}, "structure": {"cell": {"a": 2.992, "c": 6.763}, "sites": [["Ag", "1a", 0, 0, 0], ["Ag", "1b", 0.5, 0.5, 0.2943], ["Cu", "1a", 0, 0, 0.5421], ["Al", "1b", 0.5, 0.5, 0.7403]], "relaxed_in": "r²SCAN", "starting_structure": "a calculated one from the Alexandria database"}, "ground_state": {"method": "r²SCAN", "program": "dft", "energy_above_hull_meV_per_atom": 69, "magnetic_order": "none"}, "notes_on_the_results": {"notes": ["The plasma frequency is 7.80 eV in the ab plane and 7.07 along c, with a root mean square of 7.56. On their own k-mesh, these sums have 0.24 states per eV and atom at the Fermi level.", "The resistivity times λ is 9.85 × 10⁻¹⁶ Ω m² in the ab plane and 11.9 along c, with a harmonic mean of 10.4."]}, "run_times": {"this_property": ["r²SCAN single point with band energies, 3 runs (4 atoms, 648 k-points): from 7 s (bands at 126 k-points) to 13 s (bands at 320 k-points) on 4 vCPUs (AMD EPYC), summing to 28 s.", "BoltzTraP2, band interpolation and Boltzmann transport, 2 runs (4 atoms, 4 bands): 8 s (126 irreducible k-points) and 9 s (312 irreducible k-points) on 4 vCPUs (AMD EPYC).", "Together these used 3.0 vCPU-minutes."]}}